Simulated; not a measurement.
{"reaction": "Rh(MeCp)(CO)2 → Rh(MeCp)(CO) + CO", "what": "Loss of CO from dicarbonyl(methylcyclopentadienyl)rhodium as a neutral molecule, in the gas", "ligands": {"MeCp": "methylcyclopentadienyl", "CO": "carbonyl"}, "about": "Each species is calculated as one uncharged molecule in vacuum, in its lowest form found, whatever its form in a real solid, liquid or vapour. Molecules are chosen to fill series, and some have never been made.", "series": ["Loss of CO from M(MeCp)(CO)2 as a neutral molecule, in the gas", "Loss of CO from Rh(CO)2Z as a neutral molecule, in the gas"], "method": {"program": "The DFT code, in Gaussian basis sets, with all electrons and scalar relativity (X2C).", "structures": "Shapes, conformers and spins were searched with the learned potential OrbMol-v2. The lowest few of each spin were then relaxed in PBE0-D3(BJ), which also gave the harmonic vibrations. That used x2c-TZVPPall on C and H, and the energies' basis on other atoms.", "energies": "Single points on those structures, each with a search for lower electronic states, in x2c-TZVPPall (quadruple zeta from K on) with added diffuse functions, and with no counterpoise correction. Open shells are unrestricted, and so is a singlet where that lowers it. Each species has the spin that is lowest in ωB97M-V, which is the main method. ωB97M(2) is a double hybrid. Its second-order term can fail badly for a partly filled d shell, above all in the first row.", "CCSD(T)": "On restricted Hartree–Fock orbitals, in x2c-TZVPPall, plus MP2's change on going to x2c-QZVPPall with added diffuse functions. Hf to Hg instead have cc-pwCVTZ-PP and cc-pwCVQZ-PP, with core potentials. The valence is correlated, with any shells just under it, and the rest is frozen. It isn't extrapolated to a complete basis.", "thermal_terms": "An ideal gas at 1 bar, of rigid rotors with PBE0-D3(BJ)'s unscaled harmonic vibrations. The entropy of modes under about 100 cm⁻¹ is damped by Grimme's formula. Only one conformer counts, so entropies and free energies of floppy molecules are rough. All the methods share these terms, and the spin–orbit shift.", "charges_and_bond_orders": "Intrinsic charges and spin populations come from the DFT code's own form of intrinsic atomic orbitals, and bond orders are Wiberg–Mayer indices in similar orbitals.", "spin_orbit_coupling": "Its shift is that of self-consistent two-component PBE0, in a triple-zeta basis with spin–orbit core potentials on heavy atoms. A light degenerate radical has its first-order lowering instead, and a free F, Cl or Br atom has its hydride's shift plus that lowering (an atom's from the DFT code's built-in PBE atom)."}, "check_against_measurements": "This reaction counts as unchecked, as the check had too few cases like it. On 25 measured binding enthalpies of neutral ligands (mostly CO on transition metals, and amines and ethers on group 13), ωB97M-V is off by a mean of 13 kJ/mol (12%), and misses the marks that were set beforehand.", "check_of_the_search": "Of 139 random reactions that were searched again, with 2.5 times the effort and other random starts, 0 of 263 species and 2 of 32 saddles came out over 4 kJ/mol lower. The largest fall in a barrier was 41 kJ/mol (13%). The reaction enthalpies moved by a mean of 0.1 kJ/mol (0.04%). That leaves out 1 whose repeat hadn't ended.", "doubts": ["Some of these results are doubtful; see the notes after them."], "products_less_reactants": {"enthalpy_at_298_K_kJ_per_mol": {"ωB97M-V": 207.0, "PBE0-D3(BJ)": 236.0, "r²SCAN-D4": 248.7, "ωB97M(2)": 231.1, "CCSD(T)": 222.3}, "agreement": "The 5 values agree on its sign. They span 42 kJ/mol, or 20% of ωB97M-V's.", "its_parts_kJ_per_mol": {"ωB97M-V electronic energy": 217.1, "spin–orbit shift": -0.8, "PBE0-D3(BJ) zero-point energy": -12.9, "heating to 298 K": 3.5}, "PBE0-D3(BJ)_entropy_at_298_K_J_per_mol_K": 154, "ωB97M-V_Gibbs_energy_at_1_bar_kJ_per_mol": {"298 K": 161, "500 K": 129, "700 K": 97}, "D3(BJ)_dispersion's_part_of_PBE0's_value_kJ_per_mol": 8.1}, "the_broken_bond_in_PBE0-D3(BJ)": {"ligand": "CO", "distances_Å": {"Rh–C": 1.849}, "bond_order": 1.02, "relaxed_force_constant_N_per_m": 332, "ligand's_intrinsic_charge_e": -0.09, "ligand's_Bader_charge_e": -0.15, "electronic_energy_to_part_the_unrelaxed_fragments_kJ_per_mol": 254, "their_relaxation_afterwards_kJ_per_mol": {"the rest": -6, "the ligand": -2}}, "ceilings_on_the_rate": {"method": "A rough ceiling, as no path was searched: the equilibrium constant, times the rate at which the two products would rejoin if every collision of hard spheres 5 Å across did so, and at most kT/h. A barrier to rejoining, a change of spin or the need to line up makes the real rate lower, perhaps by powers of ten. It's the forward rate alone, in the high-pressure limit, so a small molecule at a reactor's pressure can be far slower, and a surface far faster. The rates aren't checked against measurements, and an error of 10 kJ/mol changes one 8-fold at 300 °C. The methods share their entropies, whose error can be tenfold too, and isn't in the spread.", "200 °C": {"log10_of_the_rate_per_s": {"ωB97M-V": -4.8, "PBE0-D3(BJ)": -8.0, "r²SCAN-D4": -9.4, "ωB97M(2)": -7.5, "CCSD(T)": -6.5}, "spread_across_methods_in_powers_of_ten": 4.6, "in_ωB97M-V": {"set_by": "the products' parting", "ΔH_kJ_per_mol": 206, "log10_of_the_prefactor_of_exp(−ΔH/RT)_per_s": 18.0}}, "300 °C": {"log10_of_the_rate_per_s": {"ωB97M-V": -0.9, "PBE0-D3(BJ)": -3.5, "r²SCAN-D4": -4.7, "ωB97M(2)": -3.1, "CCSD(T)": -2.3}, "spread_across_methods_in_powers_of_ten": 3.8, "in_ωB97M-V": {"set_by": "the products' parting", "ΔH_kJ_per_mol": 206, "log10_of_the_prefactor_of_exp(−ΔH/RT)_per_s": 17.9}}, "400 °C": {"log10_of_the_rate_per_s": {"ωB97M-V": 1.9, "PBE0-D3(BJ)": -0.3, "r²SCAN-D4": -1.3, "ωB97M(2)": 0.1, "CCSD(T)": 0.7}, "spread_across_methods_in_powers_of_ten": 3.2, "in_ωB97M-V": {"set_by": "the products' parting", "ΔH_kJ_per_mol": 205, "log10_of_the_prefactor_of_exp(−ΔH/RT)_per_s": 17.8}}}, "species": [{"species": "Rh(MeCp)(CO)2", "name": "dicarbonyl(methylcyclopentadienyl)rhodium", "formula": "C8H7O2Rh", "spin": "singlet", "spins_tried": ["singlet", "triplet"], "starts_relaxed": {"by the learned potential": 30, "by DFT, until clearly higher": 5}, "in_PBE0-D3(BJ)": {"bonds_to_the_centre": [{"ligand": "MeCp", "count": 1, "binds": "by 5 of its 5 possible donor atoms", "distances_Å": {"Rh–C": [2.242, 2.243, 2.269, 2.285, 2.286]}, "sum_of_those_bonds'_orders": 0.95, "ligand's_intrinsic_charge_e": -0.35}, {"ligand": "CO", "count": 2, "distances_Å": {"Rh–C": 1.846}, "bond_order": 1.02, "relaxed_force_constant_N_per_m": 337, "ligand's_intrinsic_charge_e": -0.1}], "angles_degrees": {"C–Rh–C": [89], "C–Rh–MeCp": [135, 136]}, "centre's_charge_e": {"intrinsic": 0.54, "Bader": 0.47}, "dipole_moment_D": 3.1, "highest_filled_level_eV": -5.96, "orbital_gap_eV": 4.92, "zero_point_energy_kJ_per_mol": 338.6, "entropy_at_298_K_J_per_mol_K": 437, "strongest_harmonic_infrared_bands_[cm⁻¹,km/mol]": [[524, 51], [601, 30], [818, 62], [2080, 883], [2140, 909]], "atoms_Å": "Rh 0.000 0.000 0.000; C 0.845 -1.912 0.927; C 1.708 -0.801 1.214; C 3.152 -0.708 0.858; C 0.993 0.101 2.056; C -0.323 -0.389 2.185; C -0.407 -1.650 1.503; H 1.114 -2.776 0.340; H 3.759 -1.205 1.619; H 3.357 -1.192 -0.097; H 3.479 0.329 0.793; H 1.381 1.016 2.473; H -1.123 0.077 2.739; H -1.281 -2.279 1.446; C 0.832 0.594 -1.537; O 1.355 0.961 -2.484; C -1.594 0.679 -0.645; O -2.576 1.102 -1.046"}}, {"species": "Rh(MeCp)(CO)", "name": "carbonyl(methylcyclopentadienyl)rhodium", "formula": "C7H7ORh", "spin": "singlet", "spins_tried": ["singlet", "triplet"], "electronic_energies_of_other_low_spins_over_this_one_kJ_per_mol": {"triplet": {"ωB97M-V": 12.3, "PBE0-D3(BJ)": 6.4, "r²SCAN-D4": 3.9, "ωB97M(2)": 20.4}}, "starts_relaxed": {"by the learned potential": 82, "by DFT, until clearly higher": 5}, "in_PBE0-D3(BJ)": {"bonds_to_the_centre": [{"ligand": "MeCp", "count": 1, "binds": "by 5 of its 5 possible donor atoms", "distances_Å": {"Rh–C": [2.121, 2.249, 2.25, 2.298, 2.299]}, "sum_of_those_bonds'_orders": 1.36, "ligand's_intrinsic_charge_e": -0.3}, {"ligand": "CO", "count": 1, "distances_Å": {"Rh–C": 1.83}, "bond_order": 1.17, "relaxed_force_constant_N_per_m": 324, "ligand's_intrinsic_charge_e": -0.17}], "angles_degrees": {"C–Rh–MeCp": [137]}, "centre's_charge_e": {"intrinsic": 0.47, "Bader": 0.38}, "dipole_moment_D": 2.36, "highest_filled_level_eV": -5.27, "orbital_gap_eV": 2.8, "zero_point_energy_kJ_per_mol": 312.3, "entropy_at_298_K_J_per_mol_K": 393, "strongest_harmonic_infrared_bands_[cm⁻¹,km/mol]": [[792, 62], [1394, 19], [1496, 17], [2058, 1038], [3049, 16]], "atoms_Å": "Rh 0.000 0.000 0.000; C 0.112 -1.860 1.262; C -1.078 -1.067 1.482; C -1.512 -0.505 2.790; C -1.900 -1.168 0.296; C -1.161 -1.870 -0.661; C 0.078 -2.296 -0.066; H 0.888 -2.043 1.987; H -2.051 -1.266 3.361; H -0.658 -0.181 3.384; H -2.179 0.346 2.652; H -2.884 -0.745 0.176; H -1.464 -2.066 -1.678; H 0.849 -2.860 -0.569; C 0.201 1.654 0.757; O 0.322 2.688 1.242"}}, {"species": "CO", "name": "carbon monoxide", "formula": "CO", "smiles": "[C-]#[O+]", "spin": "singlet"}], "notes_on_the_results": {"doubts": ["The DFT code warned of Rh(MeCp)(CO) in r²SCAN-D4 (changed spin), so that method's value is less sure.", "In ωB97M-V the triplet of Rh(MeCp)(CO) is only 12 kJ/mol higher, which is too little to be sure of its spin."]}, "run_times": ["search over shapes, conformers and spins, with the learned potential OrbMol-v2, 3 runs (2 to 18 atoms): 11 to 156 s each on 4 vCPUs (AMD EPYC, Intel Xeon).", "PBE0-D3(BJ) relaxations and vibrations, in the DFT code, 2 runs (16 to 18 atoms): 820 to 1,027 s each on 8 vCPUs (AMD EPYC).", "single points in four functionals, with PBE0's charges and bond orders, in the DFT code, 3 runs (16 to 18 atoms): 153 to 337 s each on 8 vCPUs (AMD EPYC).", "PBE0-D3(BJ) relaxations and vibrations, in the DFT code (2 atoms): 6 s on 4 vCPUs (AMD EPYC).", "single points in four functionals, with PBE0's charges and bond orders, in the DFT code (2 atoms): 9 s on 4 vCPUs (AMD EPYC).", "PBE0 single points without and with spin–orbit coupling, in the DFT code, 2 runs (16 to 18 atoms): 17 to 113 s each on 8 vCPUs (AMD EPYC).", "CCSD(T) in a triple-zeta basis, and MP2 in a quadruple-zeta one, in the DFT code (18 atoms): 488 s on 32 vCPUs (AMD EPYC).", "CCSD(T) in a triple-zeta basis, and MP2 in a quadruple-zeta one, in the DFT code (16 atoms): 449 s on 16 vCPUs (AMD EPYC).", "PBE0 single points without and with spin–orbit coupling, in the DFT code (2 atoms): 3 s on 4 vCPUs (AMD EPYC).", "CCSD(T) in a triple-zeta basis, and MP2 in a quadruple-zeta one, in the DFT code (2 atoms): 3 s on 4 vCPUs (AMD EPYC).", "PBE0-D3(BJ) single points of the two unrelaxed fragments, in the DFT code (16 atoms): 44 s on 8 vCPUs (AMD EPYC)."]}